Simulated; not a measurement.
{"formula": "Co3MnO8", "space_group": "R-3m", "property": "refractive index and optical absorption", "method": {"name": "r²SCAN+U+rVV10 by independent particles, moved to HSE06's gap, without excitons, local fields, phonons or spin–orbit coupling", "program": "dft", "known_error": "We have no test on magnets, and in our tests on 54 other crystals with direct gaps over 1.2 eV, it missed the refractive index measured below the gap by 3% on average."}, "notes": ["In a magnet one shift for all transitions is crude, and those within an ion's own shell, which colour many such crystals, are missing. Its magnetic order, with its orbitals, has less symmetry than the given structure, and so adds to any difference between polarisations. Domains, or warmth, would average that part out. Local fields would lower the index and the absorption most for light polarised perpendicular to its layers. In our tests on four layered semiconductors, that index less the one within the layers was 0.2 to 0.6 too high, so a large birefringence may be half the real one, and a small one many times too small or of the wrong sign.", "The onsets share the error of HSE06's gap. In our tests on 44 magnetic insulators of 3d metals, HSE06 missed the measured gap, mostly an edge of absorption, by 0.7 eV on average, and was usually too wide.", "The remaining notes are on the crystal's structure and ground state.", "In our tests on oxides, the gap in r²SCAN with a U missed measured ones by 0.5 eV on average, and was about as often too wide as too narrow.", "r²SCAN+U+rVV10 can choose the wrong magnetic order, or give one to a crystal that really has none."], "caution": "Some of these results are doubtful; see the notes after them.", "structure": {"cell": {"a": 5.641, "c": 13.144}, "sites": [["Co", "9d", 0.5, 0, 0.5], ["Mn", "3b", 0, 0, 0.5], ["O", "6c", 0, 0, 0.2374], ["O", "18h", 0.1648, 0.8352, 0.0955]], "relaxed_in": "r²SCAN+U+rVV10 (U = 2.3 eV on Co and 1.7 eV on Mn)", "starting_structure": "a calculated one from the Alexandria database"}, "values": {"refractive_index_at_long_wavelengths": 2.77, "electronic_permittivity": 7.67, "refractive_index_at_589_nm": 3.1, "refractive_index_at_589_nm_by_polarisation": {"across c": 3.34, "along c": 2.53}, "birefringence_at_long_wavelengths": 0.658, "birefringence_at_589_nm": 0.823, "abbe_number": null, "onset_of_direct_absorption_at_1_per_μm_eV": 2.54, "onset_above_band_gap_eV": 0.15, "onset_of_direct_absorption_at_10_per_μm_eV": 2.96, "direct_absorption_at_589_nm_per_μm": 0, "efficiency_of_an_ideal_solar_cell_0.5_μm_thick_by_direct_absorption_percent": 11.5}, "ground_state": {"method": "r²SCAN+U+rVV10", "program": "dft", "energy_above_hull_meV_per_atom": 175, "magnetic_order": "antiferromagnetic"}, "notes_on_the_results": {"notes": ["Every transition is moved up by 0.86 eV, which makes the least direct gap 2.43 eV, as in HSE06. The band gap in HSE06 is 2.39 eV, and without phonons nothing is absorbed between the two.", "The transition across r²SCAN+U+rVV10's least direct gap is weak: its Kane energy 2|p|²/m is 0.02 eV, as a mean over polarisations (0.02 across c and 0.00 along c). The first transition at that point whose mean Kane energy is 1 eV or more lies 2.52 eV higher.", "Some polarisation reaches 1 per μm at 2.47 eV, and at 2.64 eV all of them do, a spread of 0.16 eV. By axis, it is first reached at 2.56 eV across c and 2.53 eV along c.", "Up to 9 eV, the mean ε₂, smoothed by 0.1 eV, has a peak of 13 at 4.8 eV.", "The mean index rises by 0.4103 from 656 to 486 nm, for an Abbe number of 5.1, which doesn't count, since the crystal absorbs at or near those wavelengths.", "Sunlight (AM1.5G) offers 7.6 mA/cm² above the band gap of 2.39 eV, of which a film 500 nm thick on a mirror, with no reflection at its front, absorbs 6.0. With only the radiative loss of a perfect absorber with that gap, a film's efficiency would be 11.5%.", "The order of its spins splits polarisations that the given structure makes alike, so the spread of the onsets is unsure, and the birefringence may owe something to that order.", "The remaining notes are on the crystal's structure and ground state.", "Another structure of this formula, one from the Materials Project in space group P6_3mc, lies 17 meV per atom below the crystal."]}, "run_times": {"this_property": ["HSE06 single point with band energies (24 atoms, 36 k-points, bands at 10 k-points, spin-polarised): 3.2 min on 16 vCPUs (AMD EPYC).", "r²SCAN+U+rVV10 single point with independent-particle optics (24 atoms, 216 k-points, 213 bands, k·p interpolation between the k-points, spin-polarised): 3.6 min on 16 vCPUs (AMD EPYC).", "r²SCAN+U+rVV10 single point with independent-particle optics (24 atoms, 216 k-points, 1 k-point for the optics, 72 empty bands, spin-polarised): 2.8 min on 16 vCPUs (AMD EPYC).", "Together these used 2.6 vCPU-hours."]}}